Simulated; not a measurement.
{"formula": "CuZn", "space_group": "Pm-3m", "property": "sound speeds, the Debye temperature, and rough estimates of the thermal conductivity", "method": {"name": "Christoffel's equation for sound, starting from the crystal as relaxed in vdW-DF3-opt2", "program": "VASP 6.6.1", "run_in": "vdW-DF3-opt2", "by_quantity": ["Debye temperature, longitudinal speed of sound, transverse speed of sound: vdW-DF3-opt2, from the elastic constants"], "in_general": "The elastic constants, from strained cells in the ground state's own method, give the speeds and the Debye temperature. Cahill's model gives the conductivity of a glass, and Slack's formula a rough one for the crystal, with no scattering calculated and the anharmonicity guessed from Poisson's ratio. In our test on 51 measured crystals, with r²SCAN's elastic constants, Slack's was typically off by a factor of 2.6, either way. The ground state's own program gives the stresses. Our own scripts fit the elastic constants to them, and apply the published formulas."}, "values": {"longitudinal_sound_speed_of_a_polycrystal_in_km/s": 4.44, "shear_sound_speed_of_a_polycrystal_in_km/s": 1.94, "Debye_mean_of_the_sound_speeds_in_km/s": 1.91, "highest_sound_speed_in_any_direction_in_km/s": 5.29, "lowest_sound_speed_in_any_direction_in_km/s": 0.76, "acoustic_impedance_of_a_polycrystal_in_MRayl": 37.5, "Debye_temperature_from_the_elastic_constants_in_K": 244, "least_lattice_thermal_conductivity_at_300_K_by_Cahill's_model_in_W/(m_K)": 0.78, "lattice_thermal_conductivity_at_300_K_by_Slack's_formula_in_W/(m_K)": null}, "structure": {"cell": {"a": 2.939}, "sites": [["Cu", "1a", 0, 0, 0], ["Zn", "1b", 0.5, 0.5, 0.5]], "relaxed_in": "vdW-DF3-opt2", "starting_structure": "a measured one from the Crystallography Open Database"}, "notes_on_the_results": {"notes": ["Sound, from the elastic constants by VASP's vdW-DF3-opt2: in a polycrystal 4.44 km/s lengthwise and 1.94 in shear, from a bulk modulus of 124 GPa, a shear modulus of 31.9 GPa and a density of 8.44 g/cm³. Its acoustic impedance is 37.5 MRayl.", "The three waves' speeds in km/s are 3.93, 3.16 and 3.16 along a. Over all directions they range from 0.76 to 5.29.", "Debye temperature: 244 K, from a mean speed of 1.91 km/s, which is over the single crystal's directions and weights the slowest waves most.", "Cahill's model gives 0.78 W/(m K) at 300 K for the conductivity that its lattice would have as a glass, which is roughly the least that it could have.", "In vdW-DF3-opt2 it is a metal, whose electrons carry and scatter heat, so Slack's estimate is left out."]}, "run_times": {"this_calculation": ["The learned potential PET-OMat, finite-difference Hessian to precondition DFT's relaxation, 2 runs (2 atoms): 1 s each on 4 vCPUs (Intel Xeon).", "VASP, vdW-DF3-opt2 relaxation in a fixed cell for the elastic constants, 2 runs (2 atoms, 28×28×28 k-mesh, 1 step): 3.7 to 4.0 min each on 16 vCPUs.", "Together these used 2.1 vCPU-hours."]}}